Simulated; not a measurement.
{"material": "amorphous SiO₂/largely crystalline HfO₂ with an oxide layer of 50% Pr and 50% Zr", "family": "dipole layers between amorphous silica and largely crystalline hafnia", "design": {"dopant": "Zr", "codopant": "Pr", "share": 50}, "added_cations_1e14_per_cm2": {"Pr": 3.63, "Zr": 3.63}, "method": "Learned potentials made this structure. NEP89 quenched the two films, and PET-MAD relaxed them, and then, with every mass set to 25 u, melted the middle of the stack at 5000 K, held it at 3200 K for 4.5 ps, cooled it to 1400 K in 9 ps and then to 100 K, and relaxed it. r²SCAN in our DFT code at 500 eV (PAW, Γ point, dipole correction) then relaxed it for up to 12 steps, towards 0.12 eV/Å. Atoms tagged 0 stayed where the potentials put them, and those tagged 2 moved as one body. The undoped stacks' and crystalline oxides' values were calculated beforehand in our DFT code, with the same PAW files. A threshold shift is the vacuum step of a blank, which is the same stack with a layer of HfO₂, less this stack's. The learned potential is poor for open 4f shells, so it melted La in place of Pr, and only the DFT relaxation tells the two apart. There Pr is trivalent, with its 4f electrons held in the core, so their levels are left out of the gap.", "check_against_measurements": "This method missed its check: for six elements, differences between mean shifts were 0.32 V off, where 0.25 was allowed and predicting no change gives 0.44. That supports a large change's direction, and not its size. The other quantities are unchecked. No measured shift was compared for Pr. No measured shift was compared for Zr.", "limits": "There is no silicon channel, gate metal or fixed charge, and the layer was put at the interface by hand. The potentials have no explicit long-range electrostatics. PET-MAD's energies favour large dipoles more than r²SCAN's do, so it probably exaggerates differences between layers. The slab's free faces can set its gap. The melt's height is fixed by an assumed volume for each oxide, which the added thickness mostly repeats.", "note": "This is one small glass. Its step scatters from glass to glass by 0.6 to 1.2 V, depending on the layer, so only the mean of many is a prediction. A state's shares are as our DFT code divides it among the atoms, and another division would give other shares.", "caution": "Some of these results are doubtful; see the notes after them.", "zero_of_the_shifts": "The blank only adds HfO₂ to HfO₂, which should shift nothing, yet its vacuum step lies 0.26 ± 0.05 V from that of the stack with no layer, for an unknown cause. So the zero of these shifts is unsure by about that much, and those from the blank were mostly more negative than the measured ones.", "threshold_shift_of_all_cells_V": {"mean": -0.477, "standard_error": 0.066, "cells": 127, "mean_from_the_stack_with_no_layer": -0.214}, "r2SCAN": {"vacuum_step_hafnia_less_silica_eV": -1.022, "slab_gap_eV": 4.214, "highest_filled_state_shares": {"Si": 0.01, "O": 0.95, "Hf": 0.02, "Pr": 0.01, "Zr": 0.02}, "lowest_empty_state_shares": {"Si": 0.0, "O": 0.39, "Hf": 0.61, "Pr": 0.0, "Zr": 0.0}, "threshold_shift_V": -0.819, "largest_force_left_eV_per_angstrom": 0.116, "dopants": {"Pr": {"effective_coordination_number": 5.94, "oxygen_bond_angstrom": 2.445, "share_of_its_oxygens_on_Si": 0.53, "share_of_its_oxygens_on_Hf": 0.42}, "Zr": {"effective_coordination_number": 5.45, "oxygen_bond_angstrom": 2.103, "share_of_its_oxygens_on_Si": 0.42, "share_of_its_oxygens_on_Hf": 0.47}}, "Si_O_Si_bridges": 43, "oxygens_on_one_Si": 10, "O_O_bonds": 0}, "structure_from_the_learned_potentials": {"cell_angstrom": [10.5, 10.5, 29.0], "elements": "Si O O O O Si Si O O O Si O Si O O Si Si O Si Si O O O O O O O Si O O Si O O O O O O O Si O Si Si O O Si O Si O O O O Si O O O O Si O O O Si O O Si O O Si O O Si Si Si O O O O Hf O O Hf Hf O O O O O Hf O O O O O Hf O O O Hf O O O O O O Hf O O Hf Hf Hf O O O O O Hf O O Hf Hf Hf O O Hf O O Hf O O O O Hf Hf O O Hf O Hf O Hf Hf O Hf Hf O O O Pr O Zr Pr O O O O O Pr O O Pr O Zr O O O Zr Zr", "tags": "1111101001001000110101010100110100111100100110101001001000011110010110111121112112111211121211222122111121221212211111122222212121221122221222221111111111111111111111", "positions_angstrom": [[9.255, 4.561, 11.613], [6.081, 6.216, 11.043], [0.097, 7.315, 13.607], [6.252, 10.235, 12.667], [5.783, 5.892, 13.902], [1.683, 9.349, 5.796], [9.175, 6.983, 9.517], [3.358, 4.165, 8.392], [4.925, 0.256, 5.554], [9.079, 8.567, 10.108], [9.61, 0.079, 5.981], [5.833, 0.377, 8.021], [3.255, 1.945, 11.397], [0.012, 7.313, 8.673], [5.95, 8.423, 5.225], [5.747, 9.278, 8.291], [8.19, 2.026, 9.93], [2.843, 3.457, 11.82], [7.364, 8.308, 6.069], [6.276, 1.314, 12.204], [2.105, 6.207, 7.64], [0.256, 3.97, 11.859], [8.967, 1.576, 5.803], [2.197, 0.886, 12.04], [4.511, 8.769, 7.345], [5.458, 8.625, 9.744], [7.072, 8.589, 7.652], [4.584, 9.181, 5.751], [9.171, 0.784, 10.186], [1.34, 9.901, 14.089], [1.116, 0.447, 8.101], [6.922, 2.137, 13.421], [8.209, 4.13, 6.493], [3.106, 8.949, 5.073], [5.91, 8.622, 14.693], [2.076, 5.772, 12.61], [6.81, 1.564, 10.683], [4.673, 1.674, 12.118], [8.014, 2.541, 6.725], [8.266, 6.064, 8.393], [7.031, 9.149, 13.641], [0.682, 6.831, 7.268], [0.907, 7.991, 6.19], [10.437, 9.99, 11.951], [4.919, 7.273, 10.508], [1.533, 2.036, 8.086], [10.01, 9.922, 10.381], [8.243, 2.182, 8.297], [1.617, 5.121, 10.087], [2.145, 10.183, 7.108], [6.48, 2.259, 6.317], [0.854, 0.437, 12.921], [10.131, 0.107, 7.538], [10.202, 5.732, 6.612], [8.758, 4.792, 13.145], [7.892, 6.78, 5.899], [8.597, 5.654, 6.843], [3.987, 2.076, 7.126], [8.492, 9.428, 5.661], [9.285, 5.981, 10.788], [1.701, 4.578, 11.611], [3.784, 6.506, 9.652], [8.557, 3.429, 10.67], [5.31, 1.259, 6.758], [0.48, 10.253, 5.102], [3.421, 1.897, 9.782], [3.064, 2.584, 8.325], [0.93, 10.197, 9.554], [4.621, 7.728, 12.091], [2.675, 5.5, 8.959], [1.506, 6.579, 13.885], [5.999, 6.808, 12.613], [1.849, 0.279, 18.102], [1.717, 2.845, 18.058], [1.884, 9.294, 22.113], [3.712, 1.305, 14.804], [6.867, 9.396, 18.689], [10.133, 3.74, 16.067], [8.882, 9.294, 22.111], [3.67, 9.679, 18.371], [1.688, 6.632, 19.766], [3.634, 8.968, 23.926], [10.381, 7.787, 19.362], [4.306, 6.365, 16.469], [6.948, 8.349, 17.075], [1.88, 1.321, 21.912], [10.413, 3.864, 18.158], [0.159, 5.347, 20.26], [3.659, 5.676, 19.981], [5.383, 4.042, 22.112], [7.221, 2.653, 19.683], [8.884, 4.046, 22.115], [5.609, 6.539, 19.729], [0.532, 8.151, 16.629], [3.633, 1.275, 23.866], [0.132, 6.527, 23.876], [3.635, 10.407, 22.395], [8.896, 5.187, 18.273], [7.133, 6.526, 23.871], [1.884, 4.045, 22.11], [7.376, 7.83, 19.846], [7.051, 0.23, 20.334], [3.459, 2.731, 19.874], [5.37, 1.782, 19.797], [0.136, 3.716, 23.925], [5.001, 8.369, 19.14], [5.383, 7.821, 23.502], [0.132, 10.409, 22.396], [7.172, 3.877, 17.834], [7.132, 3.716, 23.927], [0.204, 0.087, 20.174], [0.132, 8.969, 23.925], [8.881, 1.322, 21.915], [0.002, 2.65, 19.888], [3.38, 4.067, 18.213], [6.236, 5.805, 17.977], [8.945, 2.473, 17.899], [8.834, 1.386, 19.741], [8.868, 6.473, 19.825], [8.882, 7.822, 23.502], [8.884, 6.573, 21.918], [3.634, 6.526, 23.874], [5.382, 2.57, 23.501], [5.381, 1.321, 21.915], [0.133, 1.276, 23.868], [1.771, 1.537, 19.795], [7.131, 8.967, 23.926], [3.51, 0.175, 20.23], [5.381, 6.569, 21.918], [8.768, 10.218, 18.468], [8.883, 2.57, 23.501], [1.882, 7.823, 23.505], [1.777, 5.526, 18.046], [7.154, 5.333, 20.359], [0.134, 5.161, 22.402], [5.384, 9.292, 22.109], [3.634, 5.159, 22.4], [7.134, 1.274, 23.872], [0.183, 9.512, 18.148], [7.134, 5.158, 22.4], [1.882, 6.573, 21.921], [1.883, 2.57, 23.497], [7.134, 10.408, 22.398], [3.633, 3.716, 23.925], [7.291, 7.818, 12.733], [3.442, 9.091, 16.447], [5.175, 3.301, 14.781], [5.282, 3.422, 18.448], [2.529, 7.162, 16.525], [3.814, 9.596, 14.086], [1.126, 5.71, 15.215], [2.331, 8.124, 18.606], [6.739, 2.598, 16.303], [0.184, 1.642, 13.757], [8.335, 9.868, 14.285], [1.804, 1.781, 15.809], [2.67, 7.534, 14.451], [7.536, 5.01, 15.899], [8.683, 1.734, 15.312], [5.372, 0.394, 18.29], [9.368, 5.449, 14.966], [8.643, 7.274, 15.351], [10.2, 0.039, 16.283], [3.466, 3.549, 16.315], [6.37, 6.784, 16.02], [10.031, 8.814, 14.985]]}, "structure_after_r2SCAN": {"cell_angstrom": [10.5, 10.5, 29.0], "elements": "Si O O O O Si Si O O O Si O Si O O Si Si O Si Si O O O O O O O Si O O Si O O O O O O O Si O Si Si O O Si O Si O O O O Si O O O O Si O O O Si O O Si O O Si O O Si Si Si O O O O Hf O O Hf Hf O O O O O Hf O O O O O Hf O O O Hf O O O O O O Hf O O Hf Hf Hf O O O O O Hf O O Hf Hf Hf O O Hf O O Hf O O O O Hf Hf O O Hf O Hf O Hf Hf O Hf Hf O O O Pr O Zr Pr O O O O O Pr O O Pr O Zr O O O Zr Zr", "tags": "1111101001001000110101010100110100111100100110101001001000011110010110111121112112111211121211222122111121221212211111122222212121221122221222221111111111111111111111", "positions_angstrom": [[9.164, 4.556, 11.533], [5.998, 6.189, 10.961], [0.215, 7.673, 13.16], [6.094, 10.21, 12.556], [5.637, 5.846, 13.774], [1.683, 9.349, 5.796], [9.164, 7.002, 9.502], [3.358, 4.165, 8.392], [4.925, 0.256, 5.554], [9.064, 8.594, 10.076], [9.61, 0.079, 5.981], [5.833, 0.377, 8.021], [3.272, 1.963, 11.343], [0.012, 7.313, 8.673], [5.95, 8.423, 5.225], [5.747, 9.278, 8.291], [8.164, 2.011, 9.903], [2.737, 3.432, 11.744], [7.364, 8.308, 6.069], [6.261, 1.282, 12.1], [2.105, 6.207, 7.64], [0.146, 3.918, 11.752], [8.967, 1.576, 5.803], [2.28, 0.827, 11.947], [4.511, 8.769, 7.345], [5.443, 8.638, 9.736], [7.072, 8.589, 7.652], [4.584, 9.181, 5.751], [9.205, 0.826, 10.169], [1.391, 10.013, 14.035], [1.116, 0.447, 8.101], [6.999, 2.074, 13.267], [8.209, 4.13, 6.493], [3.106, 8.949, 5.073], [5.804, 8.553, 14.523], [1.972, 5.767, 12.421], [6.781, 1.46, 10.575], [4.71, 1.844, 12.075], [8.014, 2.541, 6.725], [8.266, 6.064, 8.393], [6.927, 9.117, 13.501], [0.682, 6.831, 7.268], [0.907, 7.991, 6.19], [10.434, 10.042, 11.916], [4.873, 7.287, 10.458], [1.533, 2.036, 8.086], [10.006, 9.938, 10.355], [8.243, 2.182, 8.297], [1.534, 5.049, 9.97], [2.145, 10.183, 7.108], [6.48, 2.259, 6.317], [0.899, 0.479, 12.826], [10.131, 0.107, 7.538], [10.202, 5.732, 6.612], [8.638, 4.793, 13.038], [7.892, 6.78, 5.899], [8.597, 5.654, 6.843], [3.987, 2.076, 7.126], [8.492, 9.428, 5.661], [9.261, 5.993, 10.758], [1.584, 4.535, 11.499], [3.717, 6.542, 9.638], [8.419, 3.445, 10.615], [5.31, 1.259, 6.758], [0.48, 10.253, 5.102], [3.47, 1.867, 9.743], [3.064, 2.584, 8.325], [0.939, 10.188, 9.542], [4.558, 7.736, 12.022], [2.675, 5.5, 8.959], [1.396, 6.698, 13.598], [5.916, 6.784, 12.522], [1.762, 0.332, 17.758], [1.617, 2.914, 17.774], [1.736, 9.282, 21.763], [3.745, 1.25, 14.659], [6.737, 9.388, 18.349], [10.074, 3.698, 15.833], [8.735, 9.282, 21.761], [3.548, 9.679, 18.046], [1.517, 6.652, 19.439], [3.487, 8.956, 23.576], [10.226, 7.791, 19.044], [4.069, 6.216, 16.445], [6.879, 8.218, 16.815], [1.732, 1.31, 21.561], [10.329, 3.904, 17.966], [-0.013, 5.326, 19.901], [3.5, 5.701, 19.637], [5.235, 4.03, 21.762], [7.057, 2.643, 19.388], [8.736, 4.034, 21.765], [5.456, 6.565, 19.435], [0.46, 8.209, 16.367], [3.485, 1.263, 23.516], [-0.016, 6.515, 23.526], [3.487, 10.395, 22.045], [8.793, 5.244, 17.875], [6.986, 6.514, 23.521], [1.737, 4.034, 21.76], [7.214, 7.847, 19.557], [6.902, 0.219, 19.989], [3.352, 2.779, 19.557], [5.204, 1.767, 19.445], [-0.012, 3.704, 23.575], [4.868, 8.374, 18.806], [5.235, 7.81, 23.152], [-0.015, 10.397, 22.046], [7.062, 3.837, 17.577], [6.984, 3.704, 23.577], [0.085, 0.093, 19.821], [-0.015, 8.958, 23.575], [8.733, 1.31, 21.565], [-0.105, 2.642, 19.621], [3.293, 4.159, 17.811], [6.106, 5.758, 17.745], [8.841, 2.517, 17.66], [8.691, 1.38, 19.419], [8.699, 6.495, 19.463], [8.735, 7.81, 23.152], [8.737, 6.561, 21.567], [3.487, 6.514, 23.524], [5.235, 2.558, 23.151], [5.233, 1.309, 21.565], [-0.015, 1.264, 23.518], [1.686, 1.582, 19.468], [6.984, 8.955, 23.576], [3.4, 0.207, 19.894], [5.233, 6.557, 21.568], [8.622, 10.223, 18.15], [8.736, 2.559, 23.151], [1.735, 7.811, 23.155], [1.568, 5.566, 17.721], [7.027, 5.323, 20.018], [-0.014, 5.149, 22.052], [5.236, 9.28, 21.759], [3.486, 5.148, 22.05], [6.986, 1.263, 23.522], [0.07, 9.558, 17.864], [6.986, 5.146, 22.05], [1.734, 6.561, 21.57], [1.736, 2.559, 23.147], [6.987, 10.397, 22.048], [3.485, 3.705, 23.575], [7.212, 7.793, 12.593], [3.378, 9.013, 16.174], [5.112, 3.148, 14.569], [5.129, 3.362, 18.034], [2.331, 7.16, 16.259], [3.759, 9.578, 13.88], [0.864, 5.882, 14.909], [2.174, 8.178, 18.358], [6.699, 2.528, 16.08], [0.228, 1.724, 13.587], [8.224, 9.868, 14.097], [1.729, 1.768, 15.594], [2.66, 7.477, 14.228], [7.31, 4.994, 15.671], [8.649, 1.706, 15.114], [5.246, 0.378, 17.926], [9.197, 5.358, 14.89], [8.723, 7.261, 15.062], [10.103, 0.071, 16.039], [3.277, 3.611, 15.933], [6.086, 6.693, 15.843], [9.965, 8.82, 14.694]]}, "notes_on_the_results": {"known_limit": "Where our DFT code holds a lanthanide's 4f shell in the core, it uses pslibrary's PAW files with an added f projector. That projector was set by agreement with VASP, so a repeat in VASP isn't wholly independent. "}, "run_times": ["melt and quench of 2 cells with the learned potential PET-MAD, 64 runs (166 atoms): 2,256 to 5,454 s each on 4 vCPUs (AMD EPYC, Intel Xeon).", "r²SCAN relaxation in our DFT code, 128 runs (166 atoms): 138 to 1,035 s each on 16 vCPUs (AMD EPYC, Intel Xeon).", "HSE06 single point in our DFT code, 4 runs (166 atoms): 427 to 1,024 s each on 16 vCPUs (AMD EPYC, Intel Xeon)."]}